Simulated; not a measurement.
{"formula": "Y2NiGa2", "space_group": "C2/m", "property": "plasma frequency and Fermi velocity", "method": {"name": "r²SCAN", "program": "The DFT code and BoltzTraP2 26.3.1", "known_error": "In our tests on 28 metals, its plasma frequencies missed the measured ones by 13% in the median and were mostly too high, most of all in the magnets Fe and FeSn, at 1.7 and 2.6 times the measured."}, "notes": ["BoltzTraP2 interpolated the bands from 796 irreducible k-points. The sums over the Fermi surface are at 300 K, without spin–orbit coupling. The plasma frequency is Drude's, unscreened. All electrons are taken to have one mean free path λ, which isn't calculated. Correlations that make electrons heavier are left out."], "values": {"plasma_frequency_eV": 2.91, "rms_fermi_velocity_1e5_m_per_s": 3.6, "resistivity_times_mean_free_path_1e-16_ohm_m2": 22.7, "lowest_plasma_frequency_eV": 1.67, "highest_plasma_frequency_eV": 3.97, "resistivity_times_mean_free_path_along_best_axis_1e-16_ohm_m2": 12.2, "resistivity_times_mean_free_path_along_worst_axis_1e-16_ohm_m2": 64.4}, "structure": {"cell": {"a": 10.551, "b": 4.209, "c": 10.359, "beta": 117.45}, "sites": [["Y", "4i", 0.0087, 0, 0.334], ["Y", "4i", 0.189, 0, 0.1158], ["Ni", "4i", 0.2765, 0, 0.6545], ["Ga", "4i", 0.3411, 0, 0.4403], ["Ga", "4i", 0.4833, 0, 0.1184]], "relaxed_in": "r²SCAN", "starting_structure": "a calculated one from the Alexandria database"}, "ground_state": {"method": "r²SCAN", "program": "dft", "energy_above_hull_meV_per_atom": 20, "magnetic_order": "none"}, "notes_on_the_results": {"notes": ["The plasma frequency is 3.97 eV along b, 2.62 along a and 1.67 normal to the ab plane, with a root mean square of 2.91. On their own k-mesh, these sums have 0.51 states per eV and atom at the Fermi level.", "The resistivity times λ is 12.2 × 10⁻¹⁶ Ω m² along b, 28.9 at 4° from a and 64.4 at 4° from the normal to the ab plane, with a harmonic mean of 22.7."]}, "run_times": {"this_property": ["r²SCAN single point with band energies, 5 runs (10 atoms, 240 k-points): from 11 s (bands at 128 k-points) to 31 s (bands at 320 k-points) on 16 vCPUs, summing to 1.8 min.", "BoltzTraP2, band interpolation and Boltzmann transport, 3 runs (10 atoms, 8 bands): from 3 s (128 irreducible k-points) to 5 s (796 irreducible k-points) on 4 vCPUs (Intel Xeon), summing to 11 s.", "Together these used 30 vCPU-minutes."]}}